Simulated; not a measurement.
{"formula": "ErPtSb", "space_group": "F-43m", "property": "band gap", "method": {"name": "HSE06, without phonons or spin–orbit coupling", "program": "our DFT code", "known_error": "We have no test on a narrow gap among heavy atoms with 4f electrons in the core, and in our tests on 56 compounds of Tl, Pb or Bi, HSE06 without spin–orbit coupling missed the measured gap by 0.5 eV on average, and was usually too wide."}, "notes": ["Real 4f levels can lie within the gap, and absorb light below it.", "The remaining notes are on the crystal's structure and ground state.", "Er is calculated as trivalent, with its 4f electrons held in the core, so their moment and levels are left out. Its PAW file is pslibrary's, regenerated with an added f projector that was set by agreement with VASP.", "The ground state's band edges weren't searched for again with spin–orbit coupling, so its gap with that may be too wide. The ground state's two gaps alone don't show whether spin–orbit coupling has inverted the bands.", "The ground state's values with spin–orbit coupling are our DFT code's without it, plus the changes that VASP finds in r²SCAN, since our DFT code can't add it with our PAW files that hold 4f electrons in the core."], "caution": "Some of these results are doubtful; see the notes after them.", "values": {"band_gap_eV": 0.67, "gap_type": "direct", "valence_top_at": "Γ", "conduction_bottom_at": "Γ", "least_direct_gap_eV": 0.67, "band_gap_with_spin_orbit_eV": null}, "structure": {"cell": {"a": 6.53}, "sites": [["Er", "4a", 0, 0, 0], ["Pt", "4c", 0.25, 0.25, 0.25], ["Sb", "4b", 0.5, 0.5, 0.5]], "relaxed_in": "r²SCAN", "starting_structure": "a calculated one from the Materials Project"}, "ground_state": {"method": "r²SCAN", "program": "our DFT code", "energy_above_hull_meV_per_atom": 0, "band_gap_eV": 0.34, "band_gap_with_spin_orbit_eV": 0.11, "magnetic_order_without_4f_moments": "none"}, "notes_on_the_results": {"notes": ["The gap with spin–orbit coupling isn't calculated, since our PAW files with 4f electrons in the core are only scalar-relativistic. The change that VASP finds in the ground state's gap can't stand in for it, since that gap is closed or may be inverted.", "Spin–orbit coupling, which is left out, may narrow this gap, or close or invert one so narrow."]}, "run_times": {"this_property": ["Our DFT code, HSE06 single point (3 atoms, 6×6×6 k-mesh): 8 s on 16 vCPUs (AMD EPYC)."]}}